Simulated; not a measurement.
{"formula": "LiYF4", "space_group": "I4_1/a", "property": "the elastic constants, and the bulk, shear and Young's moduli", "method": {"name": "small strains, starting from the crystal as relaxed in rev-vdW-DF2", "program": "VASP 6.6.1", "run_in": "rev-vdW-DF2", "as_run": ["VASP strained the relaxed crystal, in rev-vdW-DF2."], "in_general": "The cell is strained slightly along each independent direction, its atoms are relaxed, and the elastic constants are read from the stresses, in the ground state's own method and magnetic order. The moduli are Hill's means for a dense polycrystal at 0 K. They say how a perfect crystal gives at first, and nothing of when it yields or breaks. Our DFT code, VASP or ABINIT gives the forces and stresses, and our own scripts fit the constants to them. Outside our DFT code they also relax the atoms, and they correct VASP's stress for its cutoff."}, "notes": ["VASP strained the relaxed crystal, in rev-vdW-DF2."], "values": {"bulk_modulus_in_GPa": 83, "shear_modulus_in_GPa": 33, "Young's_modulus_in_GPa": 86}, "structure": {"origin_choice": 2, "cell": {"a": 5.185, "c": 10.765}, "sites": [["Li", "4a", 0, 0.25, 0.125], ["Y", "4b", 0, 0.25, 0.625], ["F", "16f", 0.1648, 0.0308, 0.794]], "relaxed_in": "rev-vdW-DF2", "starting_structure": "a measured one from the Crystallography Open Database"}, "notes_on_the_results": {"notes": ["Elastic constants in GPa (atoms relaxed under strains of about 1%, x along a and y in the plane of a and b): C₁₁ = 119, C₁₂ = 55.8, C₁₃ = 60.6, C₃₃ = 161, C₄₄ = 40.1, C₆₆ = 23.1, C₁₆ = 12.1.", "A polycrystal, by Hill's mean: bulk modulus 82.7 GPa, shear modulus 32.6 GPa, Young's modulus 86.5 GPa, Poisson's ratio 0.33."]}, "run_times": {"this_calculation": ["The learned potential PET-OMat, finite-difference Hessian to precondition DFT's relaxation, 5 runs (12 atoms): 10 to 13 s each on 4 vCPUs (AMD EPYC), summing to 58 s.", "VASP, rev-vdW-DF2 relaxation in a fixed cell for the elastic constants, 5 runs (12 atoms, 128 k-points): from 57 s (2 steps) to 14 min (8 steps) on 16 vCPUs, summing to 39 min.", "Together these used 10 vCPU-hours."]}}